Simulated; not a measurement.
{"formula": "BeH2", "space_group": "Ibam", "property": "the volume at which its energy is least, and the bulk modulus", "method": {"name": "AFQMC on the volume, starting from the crystal as relaxed in r²SCAN", "program": "Our DFT code; VASP 6.6.1", "by_quantity": ["volume: AFQMC; in a supercell of 54 atoms, carried to the infinite crystal by the RPA"], "in_general": "Auxiliary-field quantum Monte Carlo (AFQMC), without a constraint, in a supercell of up to 168 electrons, carried to the infinite crystal by Hartree–Fock and the random-phase approximation (RPA). It takes three volumes, without vibrations. For twelve simple crystals its volumes lay 0.9% above the measurements in Goldzak et al. (2022) on average, and r²SCAN's 1.2%. Its bulk moduli missed by 2% (at most 8%), and r²SCAN's by 3%. Our DFT code does the random walk, with harder atomic datasets than a ground state's, at their own cutoff. VASP gives Hartree–Fock and the RPA. Our own scripts choose the supercells, extrapolate in the basis and the k-mesh, and add the parts.", "caveats": ["Our DFT code calculated the energy by auxiliary-field quantum Monte Carlo (AFQMC) at 7.05, 7.79 and 8.61 Å³ per atom, in a supercell of 54 atoms at one k-point, with a basis made from PBEsol's orbitals. VASP carried it to the infinite crystal by the random-phase approximation (RPA) on Hartree–Fock orbitals. The cell's shape changes as it does under a slight pressure in r²SCAN. At each volume, r²SCAN relaxed the atoms.", "The errors are judged from the walk's noise, and from our tests on other crystals against measurements and in larger supercells."]}, "notes": ["Our DFT code calculated the energy by auxiliary-field quantum Monte Carlo (AFQMC) at 7.05, 7.79 and 8.61 Å³ per atom, in a supercell of 54 atoms at one k-point, with a basis made from PBEsol's orbitals. VASP carried it to the infinite crystal by the random-phase approximation (RPA) on Hartree–Fock orbitals. The cell's shape changes as it does under a slight pressure in r²SCAN. At each volume, r²SCAN relaxed the atoms.", "The errors are judged from the walk's noise, and from our tests on other crystals against measurements and in larger supercells. The curve's shape is r²SCAN's: the volume takes only its slope from AFQMC, and the bulk modulus its curvature too."], "structure": {"cell": {"a": 4.102, "b": 8.953, "c": 7.635}, "sites": [["Be", "4a", 0, 0, 0.25], ["Be", "8j", 0.1225, 0.1681, 0], ["H", "8j", 0.2228, 0.8109, 0], ["H", "16k", 0.2252, 0.0883, 0.1518]], "relaxed_in": "r²SCAN", "starting_structure": "a measured one from the Crystallography Open Database"}, "values": {"volume_by_AFQMC_in_Å³_per_atom": 7.71, "correction_by_AFQMC_to_the_volume_in_%": -1, "bulk_modulus_by_AFQMC_in_GPa": null}, "notes_on_the_results": {"notes": ["Volume by AFQMC: 7.71 ± 0.21 Å³ per atom, with the atoms at rest, which is 1.0% smaller than r²SCAN's 7.79. The difference is no more than the error, so it doesn't settle which volume is the larger.", "Bulk modulus by AFQMC: no value, since its error is over 15%. The three energies give 26 ± 6 GPa, which is too unsure to count as a value.", "From the smallest volume to the largest, AFQMC's energy changes by 2 meV per atom, and r²SCAN's by −1. Of AFQMC's, Hartree–Fock gives −45, the RPA's correlation 37 and the walk 9.", "Found in the same way, and set against r²SCAN's, the volume with Hartree–Fock alone is far over 5% larger, and with the RPA on Hartree–Fock orbitals it is about 3% larger."], "on_the_method": {"uncertainty_of_the_calculation": {"volume": "0.21 Å³ per atom"}}}, "run_times": {"this_calculation": ["Our DFT code, PBEsol ground state (18 atoms, 36 k-points): 2 s on 4 vCPUs (AMD EPYC).", "Our DFT code, r²SCAN relaxation in a fixed cell, 6 runs (18 atoms, 288 k-points): from 5 s (1 step) to 22 s (4 steps) on 16 vCPUs, summing to 72 s.", "Our DFT code, free-projection AFQMC energy with its PBEsol orbitals, 3 runs (54 atoms, 1 k-point, 72 correlated electrons, 234 orbitals): from 17 min (statistical error of 0.1 meV per atom) to 28 min (statistical error of 0.2 meV per atom) on 32 vCPUs, summing to 68 min."]}}